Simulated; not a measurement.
{"formula": "FeTe2O5Br", "space_group": "P2_1/c", "property": "a calculation that gave no result", "of": "relaxed structure and ground state", "method": {"name": "vdW-DF3-opt2", "program": "VASP 6.6.1", "in_general": "The crystal is relaxed with density functional theory in VASP, a plane-wave PAW code, using vdW-DF3-opt2, a nonlocal van der Waals functional, with spin. DFT starts from a learned potential's guess (PET-MAD or PET-OMat) where that lies near the starting structure, and from the starting structure too where the guess goes far. A few collinear magnetic orders are tried wherever a moment survives, and the relaxation keeps the starting symmetry unless such an order lowers it. All this is at 0 K, for perfectly ordered crystals, without zero-point energy, spin–orbit coupling or a Hubbard U. VASP gives the energies, forces and stresses, and our own optimiser moves the atoms and the cell, with the stress corrected for the finite cutoff."}, "notes": ["Its times may leave out other runs that it had begun."], "structure": {"relaxed_in": null, "starting_structure": "a measured one from the Crystallography Open Database", "before_relaxation": {"space_group": "P2_1/c", "cell": {"a": 13.396, "b": 6.597, "c": 14.29, "beta": 108.12}, "sites": [["Fe", "4e", 0.0621, 0.2052, 0.1437], ["Fe", "4e", 0.1178, 0.0015, 0.4757], ["Te", "4e", 0.1083, 0.6904, 0.2137], ["Te", "4e", 0.197, 0.5167, 0.5191], ["Te", "4e", 0.2802, 0.2119, 0.3582], ["Te", "4e", 0.3624, 0.0342, 0.6384], ["Br", "4e", 0.3824, 0.6451, 0.7782], ["Br", "4e", 0.4348, 0.7174, 0.0434], ["O", "4e", 0.0119, 0.2437, 0.2538], ["O", "4e", 0.037, 0.5127, 0.1031], ["O", "4e", 0.089, 0.7015, 0.4479], ["O", "4e", 0.0973, 0.5774, 0.6362], ["O", "4e", 0.111, 0.2134, 0.0186], ["O", "4e", 0.1872, 0.0172, 0.3778], ["O", "4e", 0.2097, 0.2294, 0.7245], ["O", "4e", 0.2108, 0.0527, 0.8921], ["O", "4e", 0.2281, 0.5882, 0.0908], ["O", "4e", 0.3348, 0.2381, 0.545]]}}, "notes_on_the_results": {"notes": ["It was stopped before it finished."]}, "run_times": {"this_calculation": ["The learned potential PET-OMat, first guess at the structure, which DFT may not use (72 atoms): 17 s on 4 vCPUs (AMD EPYC).", "VASP, vdW-DF3-opt2 single point (72 atoms, 9 k-points, spin-polarised, light settings): 16 min on 32 vCPUs (AMD EPYC).", "The learned potential PET-OMat, finite-difference Hessian to precondition DFT's relaxation (72 atoms): 34 s on 4 vCPUs (AMD EPYC).", "VASP, vdW-DF3-opt2 relaxation, unfinished (72 atoms, 12 k-points, spin-polarised): 10 h on 32 vCPUs (AMD EPYC).", "Together these used 329 vCPU-hours."]}}